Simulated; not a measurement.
{"formula": "TlMnTc2O8", "space_group": "C2/m", "property": "band gap", "method": {"name": "HSE06, without phonons or spin–orbit coupling", "program": "dft", "known_error": "In our tests HSE06 and r²SCAN disagreed on which magnets are half-metals, as on Co₂MnSi and Co₂FeSi, and we have no test of one spin's gap against measurement."}, "notes": ["HSE06 exaggerates a metal's splitting of the spins, and can make a half-metal of one that really has no such gap, or no moments.", "The calculation keeps the crystal's symmetry, so it could miss a gap that needs orbitals or charges to order, or atoms to pair.", "Spin–orbit coupling, which is left out, can open a gap in a partly filled 4d or 5d shell.", "The remaining notes are on the crystal's structure and ground state.", "Without a U, r²SCAN can turn an insulating oxide or halide with moments into a metal.", "r²SCAN can give a metal moments that are too large, or that the real one lacks, and can choose the wrong order."], "structure": {"cell": {"a": 8.932, "b": 5.858, "c": 7.899, "beta": 95.48}, "sites": [["Tl", "2a", 0, 0, 0], ["Mn", "2c", 0, 0, 0.5], ["Tc", "4i", 0.3769, 0, 0.7127], ["O", "4i", 0.2259, 0, 0.5559], ["O", "4i", 0.3129, 0, 0.9112], ["O", "8j", 0.0163, 0.2526, 0.313]], "relaxed_in": "r²SCAN", "starting_structure": "a calculated one from the Alexandria database"}, "values": {"band_gap_eV": 0.0, "gap_of_one_spin_eV": 2.26}, "ground_state": {"method": "r²SCAN", "program": "dft", "energy_above_hull_meV_per_atom": 102, "band_gap_eV": 0.0, "band_gap_with_spin_orbit_eV": 0.0, "magnetic_order": "ferromagnetic"}, "notes_on_the_results": {"notes": ["The bands touch, cross or nearly do, so any gap is under 0.05 eV.", "The band edges aren't followed once the gap has closed, so how far the bands overlap or have crossed is unknown.", "It is a half-metal in HSE06: the majority spin has a gap of 2.26 eV, with the Fermi level about 1.5 eV above the gap's lower edge.", "In r²SCAN it is a half-metal too.", "The remaining notes are on the crystal's structure and ground state.", "The ground state's Fermi level lies about 0.3 eV above a gap of about 0.6 eV, with 1 electron between them for every 12 atoms."]}, "run_times": {"this_property": ["HSE06 single point with band energies, 2 runs (12 atoms, 75 k-points, bands at 17 k-points, spin-polarised): 50 to 73 s each on 16 vCPUs.", "PBEsol+U single point, 2 runs (12 atoms, 16 k-points, spin-polarised): 6 to 7 s each on 4 vCPUs.", "PBEsol+U search for the lowest filling of the orbitals (12 atoms, 16 k-points, spin-polarised, light settings): 2.1 min on 4 vCPUs (AMD EPYC).", "Together these used 42 vCPU-minutes."]}}